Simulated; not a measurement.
{"formula": "CaIn(BO3)2", "space_group": "R-3", "property": "band gap", "method": {"name": "HSE06, without phonons or spin–orbit coupling", "program": "dft", "known_error": "In our tests HSE06 and r²SCAN disagreed on which magnets are half-metals, as on Co₂MnSi and Co₂FeSi, and we have no test of one spin's gap against measurement."}, "notes": ["HSE06 exaggerates a metal's splitting of the spins, and can make a half-metal of one that really has no such gap, or no moments.", "The calculation keeps the crystal's symmetry, so it could miss a gap that needs orbitals or charges to order, or atoms to pair.", "The remaining notes are on the crystal's structure and ground state.", "r²SCAN can give a metal moments that are too large, or that the real one lacks, and can choose the wrong order."], "caution": "The crystal's structure or ground state is in some doubt; see the notes after the results.", "structure": {"cell": {"a": 4.917, "c": 16.561}, "sites": [["Ca", "3a", 0, 0, 0], ["In", "3b", 0, 0, 0.5], ["B", "6c", 0, 0, 0.2427], ["O", "18f", 0.0165, 0.2859, 0.2443]], "relaxed_in": "r²SCAN", "starting_structure": "a calculated one from the Alexandria database"}, "values": {"band_gap_eV": 0.0, "gap_of_one_spin_eV": 6.38, "sizes_of_the_largest_moments_within_atomic_spheres_μB": {"O": 0.12}}, "ground_state": {"method": "r²SCAN", "program": "dft", "energy_above_hull_meV_per_atom": 107, "band_gap_eV": 0.0, "magnetic_order": "ferromagnetic", "kind_of_order_is_decided_in_this_method": false}, "notes_on_the_results": {"notes": ["It is a half-metal in HSE06: the majority spin has a gap of 6.38 eV, with the Fermi level about 1.1 eV above the gap's lower edge.", "In r²SCAN it is a half-metal too.", "The remaining notes are on the crystal's structure and ground state.", "The magnetic order is undecided, since a rougher run with opposed spins, which are slight within the atomic spheres, ended near or below parallel spins and wasn't followed up.", "The crystal's carriers and moments are those of holes in its anions' p bands. A functional without exact exchange spreads such holes too far, and so can a hybrid on the same symmetric structure. A real crystal would probably trap them, on single anions or in bonds between two, and not be a magnetic metal."]}, "run_times": {"this_property": ["HSE06 single point with band energies (10 atoms, 196 k-points, bands at 6 k-points, spin-polarised): 53 s on 16 vCPUs (AMD EPYC)."]}}